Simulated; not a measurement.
{"material": "amorphous Si₆₉Al₃₁ oxide", "family": "silicate glasses and oxynitrides", "design": {"base": "Si", "second": "Al", "second_percent": 31, "third": null, "third_percent": 0, "fourth": null, "fourth_percent": 0, "nitrogen": 0}, "nominal_atomic_percent": {"Al": 10.9, "O": 64.85, "Si": 24.25}, "method": "One cell of this glass, which learned potentials quenched from the melt and DFT then relaxed. One cell's values scatter about the glass's. Springs kept the hot anions from pairing. So fast a quench leaves more disorder than a real glass has, and the composition may really crystallise or unmix. VASP then calculated the cells in r²SCAN+rVV10 at one k-point, without spin. A cell counts as relaxed if no force is over 0.15 eV/Å. A learned potential proposes how the ions follow a strain or a field, and directions in which it slides are pinned. That can leave one cell's modulus a fifth too high. The moduli are Voigt's averages, an upper bound. Neighbours are counted within 1.32 times the cation's usual distance to its three nearest anions, and their means are over the cations. The mean bond length averages each kind of bond's median. The formation energy is from the elements' crystals and molecules, whose runs had their own cutoff and k-meshes, with no correction. The electrons' responses are plain r²SCAN's. The spectrum is of independent electrons on a finer mesh, with the empty bands raised by HSE06's shift. Tauc's line is fitted where α is 30,000 to 200,000 per cm, and no gap is given where it ends well below the cells' lowest transitions. The index is at 633 nm, from ε∞ in a finite field, with that spectrum's dispersion.", "check_against_measurements": {"summary": "Against measurements on dense films and bulk glasses of oxides and oxynitrides, this method's mean error, and its root-mean-square error in a change, were: density 1% low and 5% (45 cases); Young's modulus 18% low and 21% (29 cases); index 1% high and 3% (34 cases); dielectric constant κ 3% low and 37% (76 cases); Tauc gap 13% low and 23% (31 cases, and 1 with no value). Over amorphous materials of all sorts, they were 1% high and 2% for 50 bond lengths, and 1% high and 13% for 53 coordination numbers. No formation energy or thermal conductivity was compared.", "properties": {"density": {"bar": "met", "least_change_taken_as_resolved": "12%"}, "Young's modulus": {"bar": "missed, with an error in a change of 21% (23% among films), against a bar of 11% and 64% for predicting no change", "least_change_taken_as_resolved": "26%"}, "refractive index": {"bar": "missed, with an error in a change of 4.1% among films, against a bar of 3.5% and 19% for predicting no change", "least_change_taken_as_resolved": "7%"}, "dielectric constant κ": {"bar": "missed, with an error in a change of 37% (45% among films), against a bar of 15% and 90% for predicting no change", "least_change_taken_as_resolved": "45%"}, "Tauc gap": {"bar": "missed, with an error in a change of 23%, against a bar of 9% and 39% for predicting no change", "least_change_taken_as_resolved": "26%"}, "mean bond length": {"bar": "missed, with an error in a change of 2.7% among films, against a bar of 2% and 22% for predicting no change", "least_change_taken_as_resolved": "4%"}, "mean coordination number": {"bar": "missed, with an error in a change of 13% (15% among films), against a bar of 10% and 69% for predicting no change", "least_change_taken_as_resolved": "17%"}}}, "atoms_in_the_cell": {"Al": 12, "O": 66, "Si": 24}, "density_g_per_cm3": 2.357, "youngs_modulus_gpa": 87.337, "mean_coordination": 4.028, "mean_bond_length_angstrom": 1.667, "formation_energy_ev_per_atom": -2.966, "static_dielectric_constant": 4.556, "refractive_index": 1.504, "tauc_gap_ev": 6.524, "bulk_modulus_gpa": 57.081, "shear_modulus_gpa": 35.075, "electronic_dielectric_constant": 2.237, "hse06_gap_between_levels_at_gamma_ev": 5.956, "failures": [], "structure_from_the_learned_potential": {"cubic_cell_side_angstrom": 11.326, "positions_angstrom": {"Al": [[1.173, 5.596, 7.484], [8.436, 1.544, 6.295], [5.037, 5.54, 1.899], [3.447, 9.929, 1.733], [6.358, 7.771, 5.758], [11.247, 10.571, 9.003], [7.608, 6.939, 10.963], [2.956, 3.14, 6.655], [2.828, 9.002, 4.925], [6.137, 7.145, 8.73], [4.332, 5.483, 7.049], [2.964, 10.336, 7.821]], "O": [[9.016, 8.198, 11.06], [7.664, 7.064, 4.884], [0.962, 2.55, 6.432], [10.523, 3.308, 4.497], [6.112, 4.223, 1.596], [11.221, 4.87, 6.559], [10.773, 9.601, 7.442], [7.549, 10.424, 0.196], [3.234, 8.094, 10.256], [0.99, 7.333, 7.328], [8.689, 11.252, 6.918], [7.941, 1.464, 4.618], [3.825, 1.919, 10.862], [10.938, 0.221, 3.161], [2.661, 4.935, 6.847], [0.076, 0.804, 8.325], [9.664, 2.613, 6.8], [10.688, 4.211, 2.118], [3.966, 4.906, 3.443], [5.477, 2.015, 8.892], [0.472, 8.136, 10.784], [1.545, 9.873, 9.283], [8.329, 0.657, 2.11], [1.288, 9.723, 4.391], [3.859, 11.263, 8.986], [10.489, 1.67, 1.144], [9.82, 10.354, 9.909], [5.405, 0.432, 4.636], [8.302, 4.25, 3.077], [10.128, 7.553, 8.812], [4.997, 6.385, 5.638], [4.82, 6.117, 8.516], [6.278, 10.413, 2.577], [0.86, 5.173, 9.137], [4.335, 6.234, 0.498], [4.621, 8.886, 1.005], [5.88, 9.194, 4.954], [3.176, 2.823, 4.918], [8.506, 5.474, 6.763], [10.006, 10.296, 1.14], [6.667, 8.039, 7.416], [2.937, 7.336, 4.353], [5.307, 6.863, 3.034], [7.671, 6.201, 9.302], [11.13, 0.25, 5.793], [6.033, 7.71, 10.466], [9.884, 7.588, 6.205], [6.654, 1.978, 6.545], [7.16, 3.875, 8.264], [2.174, 0.185, 6.785], [8.625, 3.535, 0.623], [2.024, 9.616, 0.756], [5.675, 2.978, 4.182], [7.79, 6.026, 1.037], [9.897, 5.8, 4.337], [3.288, 9.18, 6.59], [10.313, 5.965, 10.882], [4.828, 3.752, 6.923], [3.593, 0.277, 1.596], [3.828, 9.834, 3.562], [11.116, 3.521, 10.918], [2.975, 2.339, 8.24], [9.932, 9.797, 4.85], [5.959, 1.194, 0.993], [9.617, 4.432, 8.955], [3.946, 2.698, 2.178]], "Si": [[9.051, 9.912, 11.225], [9.891, 10.464, 6.315], [0.858, 1.003, 6.954], [10.882, 4.741, 9.911], [7.682, 4.49, 1.579], [5.983, 2.951, 7.724], [6.971, 0.027, 1.463], [5.396, 10.275, 3.934], [4.123, 3.241, 3.701], [8.967, 6.446, 5.509], [8.292, 5.014, 8.289], [1.898, 8.943, 10.654], [10.429, 7.469, 10.386], [10.857, 3.413, 6.081], [9.912, 0.397, 1.924], [4.242, 6.457, 4.151], [10.851, 7.895, 7.409], [9.859, 4.414, 3.509], [3.949, 1.527, 9.267], [10.212, 3.239, 0.889], [4.33, 1.548, 1.046], [6.375, 1.699, 4.836], [11.309, 10.565, 4.346], [4.502, 7.722, 11.266]]}}, "structure_relaxed_by_dft": {"cubic_cell_side_angstrom": 11.311, "positions_angstrom": {"Al": [[1.176, 5.609, 7.466], [8.422, 1.553, 6.295], [5.038, 5.518, 1.889], [3.433, 9.91, 1.738], [6.346, 7.761, 5.749], [11.23, 10.568, 8.999], [7.598, 6.929, 10.951], [2.945, 3.147, 6.653], [2.817, 8.986, 4.925], [6.139, 7.145, 8.718], [4.33, 5.484, 7.035], [2.949, 10.311, 7.818]], "O": [[9.001, 8.182, 11.043], [7.646, 7.058, 4.868], [0.968, 2.554, 6.426], [10.513, 3.297, 4.492], [6.098, 4.191, 1.583], [11.211, 4.877, 6.549], [10.753, 9.595, 7.442], [7.528, 10.403, 0.203], [3.237, 8.086, 10.233], [0.995, 7.345, 7.307], [8.67, 11.249, 6.92], [7.936, 1.461, 4.616], [3.81, 1.922, 10.85], [10.922, 0.219, 3.163], [2.661, 4.942, 6.829], [0.08, 0.81, 8.314], [9.648, 2.625, 6.799], [10.675, 4.195, 2.105], [3.968, 4.898, 3.437], [5.466, 2.008, 8.884], [0.475, 8.128, 10.759], [1.546, 9.859, 9.254], [8.319, 0.653, 2.113], [1.277, 9.696, 4.403], [3.851, 11.24, 8.981], [10.482, 1.652, 1.13], [9.802, 10.342, 9.9], [5.388, 0.438, 4.638], [8.287, 4.22, 3.066], [10.116, 7.531, 8.799], [4.996, 6.378, 5.624], [4.823, 6.117, 8.501], [6.26, 10.409, 2.581], [0.877, 5.189, 9.12], [4.331, 6.213, 0.49], [4.606, 8.861, 1.017], [5.855, 9.176, 4.947], [3.174, 2.82, 4.924], [8.486, 5.465, 6.748], [9.99, 10.264, 1.147], [6.665, 8.038, 7.402], [2.934, 7.326, 4.339], [5.31, 6.845, 3.014], [7.666, 6.201, 9.291], [11.12, 0.251, 5.792], [6.028, 7.704, 10.452], [9.865, 7.579, 6.195], [6.641, 1.986, 6.538], [7.158, 3.869, 8.267], [2.186, 0.187, 6.771], [8.621, 3.52, 0.604], [2.017, 9.614, 0.749], [5.671, 2.98, 4.178], [7.77, 6.006, 1.034], [9.879, 5.784, 4.324], [3.282, 9.152, 6.591], [10.311, 5.952, 10.878], [4.821, 3.758, 6.922], [3.608, 0.267, 1.597], [3.806, 9.823, 3.562], [11.119, 3.504, 10.887], [2.963, 2.339, 8.232], [9.904, 9.792, 4.852], [5.954, 1.205, 0.993], [9.622, 4.437, 8.936], [3.937, 2.689, 2.184]], "Si": [[9.03, 9.892, 11.213], [9.872, 10.459, 6.32], [0.869, 1.006, 6.947], [10.888, 4.738, 9.897], [7.671, 4.463, 1.565], [5.976, 2.952, 7.722], [6.959, 0.031, 1.463], [5.373, 10.266, 3.932], [4.116, 3.236, 3.701], [8.949, 6.438, 5.492], [8.29, 5.011, 8.28], [1.899, 8.936, 10.63], [10.416, 7.455, 10.376], [10.846, 3.416, 6.076], [9.903, 0.39, 1.921], [4.243, 6.451, 4.135], [10.832, 7.893, 7.397], [9.846, 4.396, 3.496], [3.938, 1.521, 9.259], [10.209, 3.221, 0.872], [4.325, 1.55, 1.046], [6.368, 1.699, 4.834], [11.289, 10.548, 4.348], [4.5, 7.706, 11.249]]}}, "run_times": ["melt and quench on the learned potential PET-MAD-S 1.6 (with VASP's single points, to correct its pressure), 6 runs (97 to 102 atoms): 2,769 to 5,760 s each on 4 vCPUs (AMD EPYC, Intel Xeon).", "r²SCAN+rVV10 relaxation in VASP, 6 runs (97 to 102 atoms): 228 to 786 s each on 16 vCPUs (AMD EPYC, Intel Xeon).", "r²SCAN response to a field in VASP, 4 runs (97 to 102 atoms): 565 to 1,538 s each on 16 vCPUs (AMD EPYC, Intel Xeon).", "r²SCAN+rVV10 force constants in VASP, 4 runs (97 to 102 atoms): 450 to 543 s each on 16 vCPUs (AMD EPYC, Intel Xeon).", "r²SCAN+rVV10 elastic constants in VASP, 6 runs (97 to 102 atoms): 591 to 1,081 s each on 16 vCPUs (AMD EPYC, Intel Xeon).", "HSE06 levels in VASP, 4 runs (97 to 102 atoms): 86 to 143 s each on 16 vCPUs (AMD EPYC).", "r²SCAN optical spectrum in VASP, 4 runs (97 to 102 atoms): 434 to 539 s each on 16 vCPUs (AMD EPYC, Intel Xeon).", "r²SCAN response to a field in VASP (again, by damped steps, as the Born charges had missed their sum rule), 2 runs (97 to 102 atoms): 1,861 to 1,974 s each on 16 vCPUs (AMD EPYC)."]}